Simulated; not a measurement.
{"film": "hydrogenated amorphous silicon, with 10% H", "guest": "Ti", "charge": "+1", "method": "Plane-wave PAW DFT in our DFT code, at Γ, in fixed periodic cells with one added atom of the guest. Many starts were proposed by a learned potential, and r²SCAN found every structure here, with a cutoff of 330 eV, coarse grids and a held total spin. Energies are single points at those structures, with a free spin and the program's search for lower electronic states, in r²SCAN, r²SCAN+rVV10 and PBEsol at 570 eV, and in HSE06 and DD-PBE0 at 510 eV. (The cutoffs are smooth, and the program's warnings quote their upper ends, 10% higher.) Another method may prefer another site, spin or path than r²SCAN's. DD-PBE0 is PBE0 with 1/ε∞ of exact exchange, here 0.09. A full shell with a wide gap was tested for a magnetic state only in r²SCAN. There is no spin–orbit coupling, and no thermal or zero-point term. A cell's highest filled and lowest empty Kohn–Sham levels are given where they lie at the guest, shifted for its images, which can put them outside the gap.", "cells": "The film is modelled by 6 periodic cells, with no surface, which were chosen from 20 for a low energy, a wide gap and few dangling bonds. First learned NEP potentials quenched them from the melt at a median rate of about 20 K/ps and a chosen density, with springs against gas molecules, and the learned PET-MAD-S 1.6 annealed those. r²SCAN, in an earlier build of our DFT code, then aged each by keeping whichever of over 100 local disturbances lowered it, and r²SCAN+rVV10 relaxed it to zero stress. This record uses 3 of them.", "check_against_measurements": "This has only loose comparisons, with trap-limited diffusion in amorphous silicon without hydrogen. r²SCAN's barriers of Cu⁺, Ag⁺ and Li⁺ are 9%, 27% and 41% under those, and neutral Au's is 29% over. In the method's main check, which it missed, singly charged ions' barriers in SiO₂ and As₂Se₃ were about a quarter too low.", "known_errors": "Cells' barriers scatter by a median 21% of their mean. A missed chain leaves a barrier too high, and a missed site too low. Searched twice as hard from another seed, 11 barriers under 2.8 eV moved by a mean of 7% (37% at worst). Higher ones are usually too high: 11 moved by a mean of 12% (39% at worst), mostly downwards. The RPA, at r²SCAN's structures, differed from 113 full shells' barriers by a mean of 4%, and VASP's r²SCAN from 14 barriers by 1%. In cells four times as large, 9 barriers at charge +1 moved by a mean of 1.4%, and 3 other saddles weren't found again. Real films have rarer and deeper traps, and other defects, than a few small cells do.", "film_alone": {"atoms_in_a_cell": {"H": 12, "Si": 108}, "density_g_per_cm3": 2.16, "r²SCAN_permittivity_at_Γ_as_a_median_of_three_cells": {"static": 11.52, "optical": 11.04}, "gap_at_Γ_eV": {"r²SCAN": 1.27, "r²SCAN+rVV10": 1.26, "PBEsol": 1.04, "HSE06": 1.65, "DD-PBE0": 1.51}}, "definitions": "A cell's barrier is the highest top on the lowest chain of hops found that takes the guest from its lowest site to a site at least 10 Å away, and counts from the lowest site. The search, in r²SCAN, pulled the guest from the low sites in many directions, ran elastic bands between some of them, converged the saddles that mattered, and relaxed to both sides of each. The other methods were run only at the first site and r²SCAN's one or two highest tops, so they can miss their own highest. It's that atom's own barrier, with no field and no other defect. The charge is the whole cell's, and the barrier has no correction for its images. The film's strain energy is that of its atoms as they stand, with the guest taken away, over the untouched film. Its lasting change compares the last site with the first, each emptied and relaxed. Two of the film's atoms count as bonded up to 0.33 Å over their covalent radii's sum, unless both are Si, Ge, B or P and they share two or more N, O or C neighbours. A bond is listed as broken or made only if their distance also changes by over 0.5 Å, and a metal's contacts with metals, Si or Ge aren't listed.", "this_charge's_mean_energy_over_the_stablest_at_mid-gap_eV": {"r²SCAN": 0.28, "HSE06": 0.2}, "mean_barrier_eV": {"r²SCAN": 1.79, "r²SCAN+rVV10": 1.79, "PBEsol": 1.81, "HSE06": 1.73, "DD-PBE0": 1.76}, "methods_spread_percent_of_r²SCAN's": 4, "methods_agree_on_the_cells'_order": false, "rates": {"about": "log₁₀ of the rate a second of such a move, from each method's mean barrier, with an assumed prefactor of 10¹³ a second, no field, and the film and the charge unchanged. An error of 0.2 eV is 1.5 powers of ten at 400 °C.", "100 °C": {"r²SCAN": -11.2, "r²SCAN+rVV10": -11.2, "PBEsol": -11.4, "HSE06": -10.4, "DD-PBE0": -10.8, "r²SCAN's_slowest_and_fastest_cells": [-14.7, -5.9]}, "400 °C": {"r²SCAN": -0.4, "r²SCAN+rVV10": -0.4, "PBEsol": -0.6, "HSE06": 0.0, "DD-PBE0": -0.2, "r²SCAN's_slowest_and_fastest_cells": [-2.4, 2.5]}}, "by_cell": {"cell 1": {"search": "90 pulls and 7 bands met 82 sites and 0 converged saddles, in 5,552 force calls, of which the last 4,409 gained little or nothing.", "barrier_eV": {"r²SCAN": 2.05, "r²SCAN+rVV10": 2.05, "PBEsol": 1.69, "HSE06": 1.91, "DD-PBE0": 1.88}, "r²SCAN": {"lowest_site": {"film's_bonds_changed": {"broken": {"Si–Si": 1}}, "neighbours_Å": "Si 2.47, Si 2.59, Si 2.61, Si 2.62, Si 2.66, Si 2.80, Si 2.90, Si 2.97, Si 3.10", "cell's_moment_μB": 1.0, "guest's_Hirshfeld_moment_μB": 0.46, "highest_filled_level": {"over_the_film's_valence_edge_eV": -0.03, "share_on_the_guest": 0.25}, "film's_strain_energy_eV": 1.46, "atoms_within_3.6_Å_of_the_guest_xyz": "Si 1.96 -1.23 -0.84; Si -2.38 -0.95 0.33; Si -0.31 -1.34 2.21; Si 0.00 1.17 2.34; Si 0.67 2.21 -1.32; Si -1.57 -1.46 -1.79; Si -0.44 2.78 0.67; Si -0.70 0.48 -2.84; Si 0.23 -2.85 -1.19"}, "highest_top": {"distance_from_the_lowest_site_Å": 5.1, "film's_bonds_changed_since_then": {"broken": {"Si–Si": 1}, "made": {"Si–Si": 1}}, "neighbours_Å": "Si 2.28, Si 2.43, Si 2.57, Si 2.65, Si 2.68, Si 2.80, Si 2.95", "cell's_moment_μB": 1.0, "guest's_Hirshfeld_moment_μB": 0.51, "highest_filled_level": {"over_the_film's_valence_edge_eV": 0.17, "share_on_the_guest": 0.32}, "film's_strain_energy_eV": 1.83, "atoms_within_3.6_Å_of_the_guest_xyz": "Si -1.26 -0.20 -1.89; Si 0.78 -1.91 -1.28; Si 0.54 1.65 1.90; Si -2.14 -1.38 0.72; Si 2.24 0.16 -1.47; Si -1.79 1.92 0.98; Si 2.29 1.85 0.23; Si -1.56 2.16 -1.50; Si 0.98 -0.30 3.12; Si -1.03 -1.49 2.92; Si 1.96 -2.81 0.58"}, "hops": [{"top_eV": 1.25, "top_is": "the highest point of a pull or a band, as no saddle converged", "neighbours_at_the_top_Å": "Si 2.40, Si 2.41, Si 2.63, Si 2.65, Si 2.75, Si 2.76", "next_site_eV": 0.78, "neighbours_there_Å": "Si 2.39, Si 2.44, Si 2.58, Si 2.66, Si 2.74, Si 2.91, Si 2.98, Si 3.07", "guest_moves_Å": 1.9, "film's_largest_move_Å": 0.8}, {"top_eV": 1.27, "top_is": "the highest point of a pull or a band, as no saddle converged", "neighbours_at_the_top_Å": "Si 2.44, Si 2.46, Si 2.57, Si 2.67, Si 2.84, Si 2.91, Si 2.94, Si 3.02", "next_site_eV": 0.64, "neighbours_there_Å": "Si 2.42, Si 2.52, Si 2.55, Si 2.66, Si 2.68, Si 2.77, Si 2.80, Si 2.81", "guest_moves_Å": 1.5, "film's_largest_move_Å": 0.8}, {"top_eV": 1.18, "top_is": "the highest point of a pull or a band, as no saddle converged", "neighbours_at_the_top_Å": "Si 2.45, Si 2.49, Si 2.50, Si 2.65, Si 2.92, Si 3.03, Si 3.10, Si 3.14", "next_site_eV": 0.56, "neighbours_there_Å": "Si 2.47, Si 2.57, Si 2.58, Si 2.66, Si 2.68, Si 2.76", "guest_moves_Å": 1.7, "film's_largest_move_Å": 1.4}, {"top_eV": 2.05, "top_is": "the highest point of a pull or a band, as no saddle converged", "neighbours_at_the_top_Å": "Si 2.28, Si 2.43, Si 2.57, Si 2.65, Si 2.68, Si 2.80, Si 2.95", "next_site_eV": 1.11, "neighbours_there_Å": "Si 2.35, Si 2.43, Si 2.64, Si 2.65, Si 2.65, Si 2.70, Si 2.78, Si 2.87, Si 3.00", "guest_moves_Å": 2.7, "film's_largest_move_Å": 1.5}, {"top_eV": 2.04, "top_is": "the highest point of a pull or a band, as no saddle converged", "neighbours_at_the_top_Å": "Si 2.28, Si 2.38, Si 2.57, Si 2.60, Si 2.71, Si 2.73, Si 2.88, Si 3.03", "next_site_eV": 1.26, "neighbours_there_Å": "Si 2.51, Si 2.57, Si 2.58, Si 2.65, Si 2.67, Si 2.67, Si 2.74, Si 3.08, Si 3.12", "guest_moves_Å": 3.4, "film's_largest_move_Å": 0.6, "lesser_sites_passed": 2}, {"top_eV": 1.75, "top_is": "the highest point of a pull or a band, as no saddle converged", "neighbours_at_the_top_Å": "Si 2.38, Si 2.58, Si 2.61, Si 2.69, Si 2.72, Si 2.83, Si 2.92, Si 3.10", "next_site_eV": 1.48, "neighbours_there_Å": "Si 2.49, Si 2.50, Si 2.53, Si 2.64, Si 2.65, Si 2.81, Si 2.83", "guest_moves_Å": 1.5, "film's_largest_move_Å": 0.3}], "film's_bonds_changed_at_the_end": {"broken": {"Si–Si": 1}, "made": {"Si–Si": 1}}, "lasting_change_in_the_film_eV": 0.0}}, "cell 2": {"search": "184 pulls and 25 bands met 81 sites and 3 converged saddles, in 9,127 force calls, of which the last 3,795 gained little or nothing.", "barrier_eV": {"r²SCAN": 1.4, "r²SCAN+rVV10": 1.4, "PBEsol": 1.6, "HSE06": 1.33, "DD-PBE0": 1.42}, "r²SCAN": {"lowest_site": {"film's_bonds_changed": "none", "neighbours_Å": "H 1.89, H 1.97, H 2.02, Si 2.58, Si 2.67, Si 2.77, Si 2.77, Si 2.77", "cell's_moment_μB": 3.0, "guest's_Hirshfeld_moment_μB": 1.66, "highest_filled_level": {"over_the_film's_valence_edge_eV": 0.25, "share_on_the_guest": 0.4}, "film's_strain_energy_eV": 0.47, "atoms_within_3.6_Å_of_the_guest_xyz": "H 0.88 0.38 1.63; H -0.90 -1.38 1.09; H 1.31 -1.52 0.20; Si 1.10 0.13 -2.33; Si -1.14 2.39 0.33; Si 0.42 1.85 1.93; Si -1.30 -0.45 -2.40; Si -2.57 0.71 -0.75; Si 2.18 1.58 -0.66; H -1.02 -2.71 -0.18; Si -1.57 -1.27 2.45; Si 2.13 -2.34 1.20"}, "highest_top": {"distance_from_the_lowest_site_Å": 1.8, "film's_bonds_changed_since_then": "none", "neighbours_Å": "H 1.93, H 2.13, H 2.43, Si 2.47, Si 2.69, Si 3.01", "cell's_moment_μB": 3.0, "guest's_Hirshfeld_moment_μB": 2.01, "highest_filled_level": {"over_the_film's_valence_edge_eV": 0.36, "share_on_the_guest": 0.62}, "film's_strain_energy_eV": 0.51, "atoms_within_3.6_Å_of_the_guest_xyz": "H 0.38 -1.08 1.55; H -1.56 -1.28 0.69; H -1.52 0.27 1.88; Si 0.48 1.90 -1.50; Si -1.93 1.11 -1.50; H 0.35 1.65 2.13; Si 2.28 0.21 -1.95; Si 1.74 -1.17 2.23; H 1.27 -2.97 0.24; Si -2.46 -1.15 -2.07; Si -2.77 -2.02 0.10; Si 1.74 3.11 0.08"}, "hops": [{"top_eV": 1.4, "neighbours_at_the_top_Å": "H 1.93, H 2.13, H 2.43, Si 2.47, Si 2.69, Si 3.01", "next_site_eV": 0.45, "neighbours_there_Å": "H 2.04, H 2.07, H 2.28, Si 2.64, Si 2.79, Si 2.79, Si 2.79, Si 2.90", "guest_moves_Å": 2.8, "film's_largest_move_Å": 0.4}, {"top_eV": 1.1, "top_is": "the highest point of a pull or a band, as no saddle converged", "neighbours_at_the_top_Å": "H 1.90, Si 2.46, Si 2.64, Si 2.71, Si 2.76", "next_site_eV": 0.82, "neighbours_there_Å": "H 2.05, Si 2.54, Si 2.56, Si 2.57, Si 2.65, Si 2.70, Si 2.74, Si 2.81", "guest_moves_Å": 3.0, "film's_largest_move_Å": 0.6, "lesser_sites_passed": 1}, {"top_eV": 1.35, "top_is": "the highest point of a pull or a band, as no saddle converged", "neighbours_at_the_top_Å": "Si 2.66, Si 2.73, Si 2.84, Si 3.03, Si 3.16, Si 3.21, Si 3.24", "next_site_eV": 0.93, "neighbours_there_Å": "H 1.94, Si 2.74, Si 2.76, Si 2.90, Si 3.00, Si 3.06, Si 3.13, Si 3.24", "guest_moves_Å": 4.9, "film's_largest_move_Å": 0.7, "lesser_sites_passed": 2}, {"top_eV": 1.23, "top_is": "a site with next to no barrier beside it", "neighbours_at_the_top_Å": "H 1.93, H 2.11, Si 2.54, Si 2.66, Si 2.74, Si 2.92, Si 3.05", "next_site_eV": 1.23, "neighbours_there_Å": "H 1.93, H 2.11, Si 2.54, Si 2.66, Si 2.74, Si 2.92, Si 3.05", "guest_moves_Å": 1.8, "film's_largest_move_Å": 0.7}], "film's_bonds_changed_at_the_end": "none", "lasting_change_in_the_film_eV": 0.0}}, "cell 3": {"search": "274 pulls and 27 bands met 172 sites and 4 converged saddles, in 19,099 force calls, of which the last 267 gained little or nothing.", "barrier_eV": {"r²SCAN": 1.92, "r²SCAN+rVV10": 1.92, "PBEsol": 2.15, "HSE06": 1.94, "DD-PBE0": 1.99}, "r²SCAN": {"lowest_site": {"film's_bonds_changed": {"broken": {"Si–H": 1, "Si–Si": 6}, "made": {"Si–H": 1, "Si–Si": 5}}, "neighbours_Å": "H 1.93, Si 2.41, Si 2.50, Si 2.68, Si 2.70, Si 2.73, Si 3.12", "cell's_moment_μB": 1.0, "guest's_Hirshfeld_moment_μB": 0.95, "highest_filled_level": {"over_the_film's_valence_edge_eV": -0.01, "share_on_the_guest": 0.35}, "lowest_empty_level": {"over_the_film's_valence_edge_eV": 0.7, "share_on_the_guest": 0.24}, "film's_strain_energy_eV": -0.66, "atoms_within_3.6_Å_of_the_guest_xyz": "H -1.89 -0.29 0.22; Si 0.95 -2.10 -0.70; Si 2.12 -0.81 1.05; Si 0.44 2.64 -0.14; Si -0.09 1.67 2.12; Si 0.99 -0.43 -2.51; Si -2.94 -0.02 -0.89; Si 0.28 1.89 -2.47; Si -0.65 -0.44 3.29"}, "highest_top": {"distance_from_the_lowest_site_Å": 9.3, "film's_bonds_changed_since_then": {"broken": {"Si–H": 1}}, "neighbours_Å": "H 1.73, H 1.99, Si 2.45, Si 2.54, Si 2.64, Si 2.81, Si 2.86", "cell's_moment_μB": 1.0, "guest's_Hirshfeld_moment_μB": 0.68, "highest_filled_level": {"over_the_film's_valence_edge_eV": 0.21, "share_on_the_guest": 0.42}, "film's_strain_energy_eV": 0.49, "atoms_within_3.6_Å_of_the_guest_xyz": "H -0.51 -1.42 -0.84; H 0.85 1.04 -1.48; Si 1.59 -1.67 -0.81; Si -1.18 -0.93 2.05; Si -0.49 1.74 -1.86; Si -0.68 1.43 2.11; Si 0.91 -2.27 1.37; Si -1.22 2.59 0.14; Si -1.80 0.06 -2.66; Si 3.34 -0.15 -0.36; Si -3.08 -1.28 0.73"}, "hops": [{"top_eV": 1.51, "top_is": "the highest point of a pull or a band, as no saddle converged", "neighbours_at_the_top_Å": "H 2.20, H 2.25, H 2.34, Si 2.85", "next_site_eV": 0.86, "neighbours_there_Å": "H 1.74, H 1.86, H 1.96, H 2.16, H 2.17, H 2.22", "guest_moves_Å": 5.2, "film's_largest_move_Å": 1.2, "lesser_sites_passed": 2}, {"top_eV": 1.86, "top_is": "the highest point of a pull or a band, as no saddle converged", "neighbours_at_the_top_Å": "H 1.87, H 2.01, Si 2.66, Si 3.29", "next_site_eV": 0.87, "neighbours_there_Å": "H 1.94, H 2.01, H 2.02, Si 2.68, Si 2.69, Si 2.69, Si 2.74, Si 2.92, Si 3.25", "guest_moves_Å": 3.9, "film's_largest_move_Å": 1.2, "lesser_sites_passed": 3}, {"top_eV": 1.28, "top_is": "the highest point of a pull or a band, as no saddle converged", "neighbours_at_the_top_Å": "H 1.93, Si 2.57, Si 2.58, Si 2.59, Si 2.60, Si 2.60, Si 2.74", "next_site_eV": 0.82, "neighbours_there_Å": "H 2.01, Si 2.39, Si 2.48, Si 2.49, Si 2.64, Si 2.72, Si 2.72, Si 2.72", "guest_moves_Å": 2.0, "film's_largest_move_Å": 0.5}, {"top_eV": 1.92, "neighbours_at_the_top_Å": "H 1.73, H 1.99, Si 2.45, Si 2.54, Si 2.64, Si 2.81, Si 2.86", "next_site_eV": 0.97, "neighbours_there_Å": "H 1.75, Si 2.51, Si 2.54, Si 2.56, Si 2.56, Si 2.57, Si 2.73", "guest_moves_Å": 3.0, "film's_largest_move_Å": 1.6, "lesser_sites_passed": 2}, {"top_eV": 1.2, "top_is": "the highest point of a pull or a band, as no saddle converged", "neighbours_at_the_top_Å": "H 1.79, Si 2.50, Si 2.53, Si 2.55, Si 2.55, Si 2.56, Si 2.67, Si 2.75", "next_site_eV": 0.99, "neighbours_there_Å": "H 1.76, Si 2.48, Si 2.56, Si 2.59, Si 2.70, Si 2.82, Si 2.87", "guest_moves_Å": 0.4, "film's_largest_move_Å": 2.5, "lesser_sites_passed": 1}, {"top_eV": 1.77, "neighbours_at_the_top_Å": "H 1.78, H 2.46, Si 2.58, Si 2.59, Si 2.62, Si 2.71, Si 2.94, Si 3.18", "next_site_eV": 1.26, "neighbours_there_Å": "H 1.89, H 2.04, Si 2.46, Si 2.64, Si 2.85, Si 2.86, Si 2.87, Si 3.00", "guest_moves_Å": 1.9, "film's_largest_move_Å": 0.9}], "film's_bonds_changed_at_the_end": "none", "lasting_change_in_the_film_eV": 0.0}}}, "doubts": ["Some of these results are doubtful; see the notes after them."], "notes_on_the_results": {"doubts": ["The highest top in cell 1 is the highest point of a pull or a band, as no saddle converged, so it's rough, and more often too high than too low.", "In cell 1 the guest leaves the film damaged, so a lower way probably exists, which may be a collective one.", "At the lowest site in cell 2, in PBEsol, much of the spin lies in the film, away from the guest.", "The search in cell 3 was still finding lower chains or sites near its end."]}, "run_times": ["further relaxations at one charge, in r²SCAN at the searches' cutoff, in our DFT code, 3 runs (121 atoms): 313 to 364 s each on one H100.", "a stretch of the search for hops, in r²SCAN at the searches' cutoff, in our DFT code, 5 runs (121 atoms): 1,115 to 2,766 s each on one H100.", "single points in r²SCAN, with the search for lower states, in our DFT code, 11 runs (120 to 121 atoms): 130 to 1,187 s each on 8 vCPUs (AMD EPYC 9755).", "single points in r²SCAN, then r²SCAN+rVV10, then PBEsol, with the search for lower states, in our DFT code, 9 runs (121 atoms): 232 to 765 s each on 8 vCPUs (AMD EPYC 9755).", "single points in HSE06, then DD-PBE0, with the search for lower states, in our DFT code, 9 runs (121 atoms): 27 to 59 s each on one H100.", "relaxations of the film with the guest taken out, in r²SCAN at the searches' cutoff, in our DFT code, 3 runs (120 atoms): 714 to 1,309 s each on 4 vCPUs (AMD EPYC 9755).", "bands that could complete a lower chain, in r²SCAN at the searches' cutoff, in our DFT code, 2 runs (121 atoms): 109 to 137 s each on one H100."]}